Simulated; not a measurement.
{"formula": "Ba4RhAgZn2", "space_group": "P-6m2", "property": "electron–phonon coupling and superconductivity", "method": {"name": "Harmonic phonons and their coupling to the electrons by linear response in r²SCAN, without spin–orbit coupling, and then the isotropic Eliashberg equations, with an assumed μ* of 0.13, the conventional value (arXiv:cond-mat/9604124), which we take at the phonons' root mean square energy", "program": "dft", "known_error": "In our tests on 39 superconductors it gave 0.3 to 5.5 times the measured transition temperature, and typically 1.3 times, on 20 its λ was typically 1.5 times the value inferred from experiment, and a few metals that hardly superconduct, or don't, got transitions of up to 12 K."}, "notes": ["The mesh of phonons stands for a supercell 14 Å wide. The electrons' smearing of 0.4 eV, with which the phonons were calculated, can hide a weak charge-density wave. For the sums over the Fermi surface, the phonons and their coupling were interpolated onto a much denser mesh.", "A transition temperature of zero means that none was found down to 0.1 K."], "caution": "Some of these results are doubtful; see the notes after them.", "structure": {"cell": {"a": 4.534, "c": 16.984}, "sites": [["Ba", "2g", 0, 0, 0.3693], ["Ba", "2h", "1/3", "2/3", 0.1206], ["Rh", "1e", "2/3", "1/3", 0], ["Ag", "1f", "2/3", "1/3", 0.5], ["Zn", "1a", 0, 0, 0], ["Zn", "1d", "1/3", "2/3", 0.5]], "relaxed_in": "r²SCAN+rVV10", "starting_structure": "a calculated one from the Open Quantum Materials Database"}, "values": {"electron_phonon_coupling_lambda": 0.26, "lambda_by_the_element_that_moves": {"Ba": 0.16, "Rh": 0.03, "Ag": 0.03, "Zn": 0.05}, "three_lowest_branches_share_of_lambda_percent": 25, "most_strongly_coupled_share_of_the_zone_that_gives_half_of_lambda_percent": 41, "superconducting_temperature_K": 0.0, "superconducting_temperature_at_other_mu_star_K": {"0.10": 0, "0.16": 0}, "superconducting_temperature_anisotropic_K": 0.0, "sommerfeld_coefficient_with_phonon_enhancement_mJ_per_K2_per_mol_of_formula_units": 13, "states_of_both_spins_at_fermi_level_per_eV_per_atom": 0.56, "plasma_energy_eV": 2.3, "root_mean_square_fermi_speed_1e6_m_per_s": 0.38, "coupling_weighted_logarithmic_mean_phonon_energy_meV": 7.0, "coupling_weighted_root_mean_square_phonon_energy_meV": 9.1, "lambda_times_mean_square_phonon_energy_meV2": 22, "phonon_energy_below_which_half_of_lambda_lies_meV": 7.3, "highest_phonon_energy_meV": 21}, "ground_state": {"method": "r²SCAN+rVV10", "program": "dft", "energy_above_hull_meV_per_atom": 21, "magnetic_order": "none"}, "notes_on_the_results": {"notes": ["The values aren't for the structure given, but for the one to which it relaxes again in r²SCAN without dispersion forces, where its volume is 3.0% larger.", "The density of states is averaged over much less than 0.1 eV, and a mean over that range differs from it.", "With an eighth of the points on the mesh for the Fermi surface, λ comes out within 1%. The full mesh's density of states is within 3% of the converged one. The phonons' own mesh wasn't refined. The phonons were calculated directly at none of the wavevectors that would double the primitive cell, so an instability there could be missed."]}, "run_times": {"this_property": ["r²SCAN single point (8 atoms, 50 k-points): 15 s on 4 vCPUs (Intel Xeon).", "r²SCAN relaxation (8 atoms, 192 k-points, 4 steps): 49 s on 4 vCPUs (Intel Xeon).", "r²SCAN relaxation (8 atoms, 363 k-points, 3 steps): 16 s on 16 vCPUs (Intel Xeon).", "r²SCAN DFPT electron–phonon coupling with its ground state, Boltzmann resistivity and Eliashberg equations (8 atoms, 72 k-points, 9-point q-mesh, 1,944-point fine k- and q-mesh): 38 min on 16 vCPUs (Intel Xeon).", "Together these used 10 vCPU-hours."]}}